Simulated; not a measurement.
{"formula": "Ag2MgGeS4", "space_group": "Pmn2_1", "property": "spontaneous polarisation and its reversal", "method": {"name": "r²SCAN, with a search for a non-polar structure from which the Berry phase could be followed, at 0 K", "program": "The DFT code, with our own scripts for that search", "known_error": "In our tests on eight crystals a second program repeated the reference's energy within about 4 meV per atom, but those references all had sound paths to their crystals, and lay less than 200 meV per atom above them."}, "notes": ["The reference was relaxed with its symmetry held, and is given with its own axes, origin and order of sites.", "The search went on to far references, which take a large shear, or a shift of over 1.2 Å for some atom or 0.56 Å as a root mean square.", "Of five far references that were found, DFT was given only the two that a learned potential, PET-OMat, chose after relaxing each itself. No value here is the potential's.", "The remaining notes are on the crystal's structure and ground state.", "r²SCAN puts Cu's and Ag's filled d levels too high, so such a compound's gap is typically 0.6 to 1.1 eV too narrow, and can close."], "caution": "Some of these results are doubtful; see the notes after them.", "structure": {"cell": {"a": 7.688, "b": 7.071, "c": 6.581}, "sites": [["Ag", "4b", 0.2413, 0.174, 0], ["Mg", "2a", 0, 0.3541, 0.4787], ["Ge", "2a", 0, 0.6713, 0.9849], ["S", "2a", 0, 0.3826, 0.8527], ["S", "2a", 0, 0.6659, 0.3224], ["S", "4b", 0.2366, 0.8291, 0.8824]], "relaxed_in": "r²SCAN", "starting_structure": "a calculated one from the Alexandria database"}, "values": {"spontaneous_polarisation_μC_per_cm2": null, "switching_barrier_upper_bound_meV_per_atom": null, "polar_well_depth_upper_bound_meV_per_atom": null, "ideal_switching_field_upper_bound_MV_per_cm": null, "reference_energy_above_the_crystal_meV_per_atom": 172, "reference_structure": {"space_group": "Pmmn", "origin_choice": 2, "cell": {"a": 5.165, "b": 7.471, "c": 8.53}, "sites": [["Ag", "4e", 0.25, 0.5461, 0.1419], ["Mg", "2a", 0.25, 0.25, 0.6013], ["Ge", "2b", 0.25, 0.75, 0.6944], ["S", "2a", 0.25, 0.25, 0.3128], ["S", "2b", 0.25, 0.75, 0.4346], ["S", "4e", 0.25, 0.0155, 0.8245]]}}, "ground_state": {"method": "r²SCAN", "program": "dft", "energy_above_hull_meV_per_atom": 8, "magnetic_order": "none"}, "notes_on_the_results": {"notes": ["No polarisation or barrier is given. The reference is a non-polar structure halfway to the reversed crystal, but it has no gap, or one under 0.15 eV, in r²SCAN (whose gaps are usually too narrow). Each atom is taken straight to a nearby place of its kind in the reversed copy, so routes on which a group turns far, and most on which layers slide, aren't tried.", "With no path to it, a reference this high says little of how firmly the crystal is polar, and no depth is given for the polar well.", "A far one, in space group P-1, lies 177 meV per atom above the crystal. It gives no polarisation, since it has no gap, or one under 0.15 eV, in r²SCAN (whose gaps are usually too narrow).", "A far one, in space group Pmna, lies 186 meV per atom above the crystal. It gives no polarisation, since it has no gap, or one under 0.15 eV, in r²SCAN (whose gaps are usually too narrow)."]}, "run_times": {"this_property": ["r²SCAN relaxation, 6 runs (16 atoms): from 9 s (120 k-points, 4 steps) to 47 s (140 k-points, 9 steps) on 16 vCPUs (AMD EPYC), summing to 2.3 min.", "r²SCAN single point, 3 runs (16 atoms): from 9 s to 21 s (both of those: 280 k-points) on 16 vCPUs (AMD EPYC), summing to 42 s.", "The learned potential PET-OMat, screening of polarisation-switching paths (16 atoms, 5 paths): 42 s on 4 vCPUs (AMD EPYC).", "r²SCAN single point with band energies, 4 runs (16 atoms, 150 k-points): from 7 s (bands at 41 k-points) to 29 s (bands at 423 k-points) on 16 vCPUs (AMD EPYC), summing to 71 s.", "Together these used 70 vCPU-minutes."]}}